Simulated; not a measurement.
{"formula": "BaYCuSe3", "space_group": "Cmcm", "property": "point defect", "of": {"defect": "K on Ba's site"}, "method": {"name": "HSE06 supercell at one k-point, with the atoms held where r²SCAN+rVV10 left them after a search in PBEsol, and corrected for its size", "program": "VASP 6.6.1, with our DFT code for the band gap and the permittivities, and pydefect 0.10.1 for the correction"}, "notes": ["Charges from +1 to −1 were calculated, in a supercell of 60 atoms whose images lie 10.6 Å apart. There, at one mean-value k-point, away from Γ, VASP relaxed eight defect structures with PBEsol, and then, with r²SCAN+rVV10, the best at each charge that the defect held. A relaxation stops, often at its first step in the second functional, once it is predicted to gain under 4 meV more in the first or 8 meV in the second, and that gain is counted. One that runs out of steps may have up to 50 meV left. The size correction (after Kumagai and Oba) uses a static permittivity of 12.4 to 15.9 by axis.", "Only the nearest neighbours are listed, so longer bonds may be left out.", "A shallow level's depth isn't the hybrid's own, since the model takes its mass and permittivity from the study in r²SCAN.", "The remaining notes are on the crystal's structure and ground state.", "r²SCAN+rVV10 puts Cu's and Ag's filled d levels too high, so such a compound's gap is typically 0.6 to 1.1 eV too narrow, and can close."], "caution": "Some of these results are doubtful; see the notes after them.", "structure": {"cell": {"a": 4.148, "b": 13.908, "c": 10.591}, "sites": [["Ba", "4c", 0, 0.2538, 0.25], ["Y", "4a", 0, 0, 0], ["Cu", "4c", 0, 0.533, 0.25], ["Se", "4c", 0, 0.9321, 0.25], ["Se", "8f", 0, 0.3648, 0.5616]], "relaxed_in": "r²SCAN+rVV10", "starting_structure": "a calculated one from the Materials Project"}, "values": {"host_band_gap_eV": 1.78, "stable_charges": [0, -1], "transition_levels": [{"charges": "0/-1", "above_valence_band_eV": 0.04, "below_conduction_band_eV": 1.74, "kind": "shallow acceptor"}]}, "ground_state": {"method": "r²SCAN+rVV10", "program": "our DFT code", "energy_above_hull_meV_per_atom": 0, "magnetic_order": "none"}, "notes_on_the_results": {"notes": ["VASP then ran HSE06 on two of the defect's structures and on the perfect cell, with the atoms held. Those are the states that were stable in r²SCAN or might become so, and the hybrid hasn't tested any other charge. The valence-band top is the perfect cell's highest level, moved by r²SCAN's step from its k-point to the true top, and the gap of 1.8 eV is HSE06's by our DFT code.", "As the Fermi level rises through the gap, the defect's charge goes from 0 to −1. (0/−1) is shallow: no deeper state of its hole was found, and a hydrogen-like model with a calculated band mass of 0.59 free-electron masses binds it by roughly 0.04 eV. No positive state was found to be stable in the gap.", "Counting from the valence-band top, the study from r²SCAN+rVV10's energies, in the same gap, has (0/−1) shallow, about 0.04 eV from the valence-band top by a hydrogen-like model.", "At a charge of −1, it has 8 Se at 3.25 to 3.67 Å and 3 Cu at 3.71 to 3.95 Å, where Ba had 8 Se at 3.23 to 3.64 Å and 3 Cu at 3.71 to 3.88 Å.", "In HSE06 some of the charge is in a band at a charge of 0, so that state is left out.", "These further numbers aren't settled. A state at a charge of 0 isn't counted, since some of the charge is in a band. If it is counted, then by HSE06's own states, at 0 and −1, (0/−1) lies 0.02 eV above the valence-band top. The energy of so spread a hole depends on the cell. At its one k-point, the perfect crystal's highest filled level lies 0.19 eV below the valence-band top, and the hole gains up to 0.09 eV by exchange with itself."], "on_the_method": {"known_error": "Only two deep acceptors' levels were checked, which were 0.06 and 0.13 eV deeper than measured."}}, "run_times": {"this_property": ["Our DFT code, r²SCAN single point, 2 runs (12 atoms): 16 s (144 k-points) and 19 s (48 k-points) on 4 vCPUs (AMD EPYC).", "Our DFT code, r²SCAN single point with band energies, 2 runs (12 atoms, 48 k-points): 17 s (bands at 8 k-points) and 29 s (bands at 52 k-points) on 4 vCPUs (AMD EPYC).", "Our DFT code, HSE06 single point with band energies (12 atoms, 81 k-points, bands at 2 k-points): 4.0 min on 16 vCPUs (AMD EPYC).", "Our DFT code, r²SCAN single point with band energies (12 atoms, 96 k-points, bands at 4 k-points): 18 s on 4 vCPUs (AMD EPYC).", "Our DFT code, r²SCAN DFPT Γ-point phonons, permittivity and Born charges with their ground state (12 atoms, 96 k-points, further k-points of its own for the field's response): 79 s on 16 vCPUs (AMD EPYC).", "pydefect, finite-size charge corrections, 11 runs: 2 to 3 s each on 4 vCPUs (AMD EPYC), summing to 30 s.", "Its runs, timed or not, include those on the perfect crystal, and the semilocal search for the defect's structures."]}}